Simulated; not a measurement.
{"formula": "NaLi4Cl5", "space_group": "C2/m", "property": "relaxed structure and formation energy", "method": {"name": "r²SCAN", "program": "dft", "known_error": "On oxides and halides in our tests, it missed measured formation enthalpies by 0.07 eV per atom and volumes by 1% on average. Its competing phases and elements may have used any of our builds. Put on one zero, their energies agreed within 0.13 meV per atom in nine of ten, but about one magnetic run in fifty ended in another state."}, "notes": ["A learned potential took the relaxation's first steps, and DFT finished it. No distortion of lower symmetry was looked for, except any that an order of spins or orbitals brings, so the crystal may be unstable against one.", "The hull is built from a list of measured and predicted phases of these elements, in the same method. Most of those were relaxed by a learned potential and then loosely by DFT, which in a few left the potential's cell as it was.", "A label such as Li1 counts that element's sites, in the structure's order.", "The formation energy is relative to bcc Na, bcc Li and Cl₂ molecules.", "Our list of phases has no other structure of this formula, so none was compared.", "The gap of a halide in r²SCAN is typically 25 to 35% too narrow, by our tests."], "values": {"formation_energy_eV_per_atom": -2.064, "energy_above_hull_meV_per_atom": 12, "cohesive_energy_eV_per_atom": 3.45, "band_gap_eV": 6.85, "gap_is_direct": true, "least_direct_gap_eV": 6.85, "density_g_per_cm3": 2.12, "volume_Å3_per_atom": 17.83, "magnetic_order": "none", "dimensions_of_bonding": 3, "is_polar": false, "nearest_neighbours_Å": {"Li–Cl": 2.52, "Na–Cl": 2.7}, "neighbours": {"Na": "6 Cl (2 at 2.70 and 4 at 2.71 Å) [NaCl₆ octahedron, angles 85 to 95°]", "Li1": "6 Cl at 2.52 to 2.71 Å [LiCl₆ octahedron, angles 87 to 94°]", "Li2": "6 Cl (1 at 2.52, 2 at 2.59 and 3 at 2.62 Å) [LiCl₆ octahedron]", "Cl1": "6 Li (2 at 2.57 and 4 at 2.59 Å)", "Cl2": "5 Li (1 at 2.52, 2 at 2.61 and 2 at 2.62 Å) and 1 Na at 2.70 Å", "Cl3": "4 Li (2 at 2.52, 1 at 2.62 and 1 at 2.71 Å) and 2 Na at 2.71 Å"}, "shortest_distances_of_other_pairs_Å": {"Li–Li": 3.63, "Na–Na": 3.68, "Na–Li": 3.71}, "lowest_mixture_of_other_formulas": [{"formula": "LiCl", "space_group": "Fm-3m", "share_of_atoms": 0.8, "formation_energy_eV_per_atom": -2.071, "structure_is_from": "the Materials Project"}, {"formula": "NaCl", "space_group": "Fm-3m", "share_of_atoms": 0.2, "formation_energy_eV_per_atom": -2.098, "structure_is_from": "the Materials Project"}], "energy_above_that_mixture_meV_per_atom": 12}, "structure": {"cell": {"a": 12.245, "b": 3.68, "c": 9.086, "beta": 119.41}, "sites": [["Na", "2a", 0, 0, 0], ["Li", "4i", 0.1966, 0, 0.7929], ["Li", "4i", 0.4001, 0, 0.596], ["Cl", "2c", 0, 0, 0.5], ["Cl", "4i", 0.2051, 0, 0.3098], ["Cl", "4i", 0.3943, 0, 0.1108]], "relaxed_in": "r²SCAN", "before_relaxation": {"source": "a calculated one from the Alexandria database", "space_group": "C2/m", "cell": {"a": 12.356, "b": 3.708, "c": 9.186, "beta": 119.34}, "sites": [["Na", "2a", 0, 0, 0], ["Li", "4i", 0.1952, 0, 0.7907], ["Li", "4i", 0.3996, 0, 0.5952], ["Cl", "2c", 0, 0, 0.5], ["Cl", "4i", 0.2055, 0, 0.3104], ["Cl", "4i", 0.3946, 0, 0.1128]]}}, "notes_on_the_results": {"notes": ["Through its 6 Cl, Na shares edges with 2 Na and 10 Li, and corners with 6 Li. Through its 6 Cl, Li1 shares edges with 3 Na and 9 Li, and corners with 2 Na and 4 Li (Li–Cl–Li 174 to 180°). Through its 6 Cl, Li2 shares edges with 2 Na and 10 Li, and corners with 1 Na and 5 Li (Li–Cl–Li 174 to 180°).", "The relaxed crystal is itself among the listed phases, one from Alexandria.", "No moments survive from a start with parallel spins.", "The band gap is direct, at Γ."]}, "run_times": {"relaxation_and_ground_state": ["The learned potential PET-MAD, first guess at the structure, which DFT may not use (10 atoms): 16 s on 4 vCPUs (AMD EPYC).", "r²SCAN single point, 2 runs (10 atoms): 13 s (54 k-points, spin-polarised) and 15 s (216 k-points) on 4 vCPUs (Intel Xeon).", "r²SCAN relaxation (10 atoms, 54 k-points, 4 steps): 10 s on 4 vCPUs (Intel Xeon).", "r²SCAN single point with band energies, 3 runs (10 atoms, 54 k-points): from 8 s (bands at 15 k-points) to 11 s (bands at 114 k-points) on 4 vCPUs (Intel Xeon), summing to 28 s.", "Together these used 5.5 vCPU-minutes."]}}